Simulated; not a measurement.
{"film": "amorphous In₂O₃", "defect": "one N in place of an O", "series": "N atoms in place of O in amorphous In₂O₃, from site to site", "method": "Plane-wave PAW DFT in our DFT code, at the one k-point (¼, ¼, ¼) and at the film's own fixed lattice. r²SCAN found the structures, with the middle of a smooth cutoff at 330 eV in the searches and then at 540 eV. HSE06, DD-PBE0 and HISS are single points at those structures, at 510 eV. DD-PBE0 has 1/ε∞ = 0.243 of exact exchange, by the film's calculated ε∞, and HISS is a double range-separated hybrid. An even number of electrons was relaxed without spin, and then tested for a lower magnetic state in r²SCAN, but not in the hybrids. \"HSE06, relaxed\" is no single point, but has each structure converged again in HSE06. At each charge DFT relaxed starting structures about the site. Where a first round of those gave a form of the wanted sort, with an even number of electrons, a learned potential proposed more. The lowest form of that sort was taken, which needn't be the lowest in the cell. Where hops were searched, it then settled, step by step, into any lower minimum that it reaches with its charge kept, either over less than 0.2 eV or, if that minimum is no hop away, by a way no higher than its lowest hop. The film wasn't annealed about it. At −1 it's the ion N³⁻ at the chosen O's site, or within 2.5 Å of it. At 0 that N has one hole, and at +1 it's bonded to a neighbouring O, wherever the two then lie. A lone N with two holes, or one that is bonded to several O, wasn't searched. A single hole counts as trapped if two atoms have at least 0.45 of its spin in r²SCAN, by Hirshfeld's moments. r²SCAN tends to spread a hole, and to distort the film too little about it. It may find none where a hybrid would, and the hybrids' single points may bind one too weakly. That, or a missed form, would make the correlation energy U too low. A formation energy has the Fermi level at the same method's conduction edge, counts N from ½N₂ and O from ½O₂ at rest, and has Kumagai and Oba's correction for a charge's images. A level (q/q′) is the Fermi level at which those charges' lowest forms tie. Unless they say otherwise, levels are counted from the same method's conduction edge in the perfect cell, with its atoms at rest, so a positive one is in the band. The valence edge is that cell's highest filled level, and a level under it means that the holes would rather be in the band. Two charges' forms may lie at different places, and what is calculated from both then includes the energy of that move. The edges are from a 2×2×2 mesh through Γ. Electrons that spread over more than a quarter of the atoms are the band's, and give no value. Atoms' charges and spins, lengths and harmonic wavenumbers are r²SCAN's, the last with all but the defect's own atoms held. A free energy adds the ideal gases, those atoms' modes and an O₂'s spin states, less the chosen O's three modes for each O of the film that those atoms include or replace, and no other change in the film's vibrations or edges. To see whether the glass itself had relaxed, each of r²SCAN's forms was undone and relaxed, which can miss a gain. A form one hop away wasn't, and may include one. It's the end of a hop that was recorded, and others may end lower. In, Ga and Zn count as bonded to O, F or N within 2.65, 2.35 and 2.5 Å, and to Cl within 0.35 more. Two anions are bonded within 2.1 Å, or 2.3 with Cl. A metal's count of O leaves out an added O₂. Its bond to O is broken or made if it passes that length by 0.15 Å on both sides. Coordinates are in Å from the middle of the defect's anions, or from the O that has most of a lone hole, as are a form's distances to the chosen site and to other forms. The film's change leaves out any atom that is added or taken out, with its bonds.", "film's_making": "The film is modelled by 7 cubic, periodic and stoichiometric cells of 180 atoms, with no surface and no hydrogen of their own. A learned potential cooled each from a melt, at 30 K/ps from 1,900 to 700 K, at no pressure. Most compositions were cooled more slowly, but those like this one then tend to crystallise. 5 more of this film's cells were dropped for beginning to crystallise. r²SCAN relaxed the cells to zero pressure, though a cube keeps a shear stress of about 1 GPa, and aged them: it put a vacancy (neutral, and +2) or a proton at each O, or a hydride beside each metal atom, relaxed, undid that and relaxed again, and kept any form that was over 0.04 eV lower with no O–O or metal–metal bond. A wider search can still find lower ones. A sputtered or ALD film isn't made so, and its structure may differ.", "known_errors": "At 30 sites of ten such defects in three compositions, r²SCAN's search was repeated with up to twice the starts and other random shakes. Of their 55 forms, 51 kept their energy within 0.05 eV. The other four differed by 0.3 to 0.5 eV (20 to 35% of r²SCAN's mean gap), two each way, so a search can miss a lower form. In cells four times as large, relaxed again in r²SCAN at the lower cutoff and with no new search, 55 formation energies moved by 0.13 eV, and 39 levels by 0.12 (root mean squares; both about 9% of that gap). Those of charged added O, of two holes and of two trapped electrons moved by up to 0.5. At the same structures, 16 r²SCAN levels differed in VASP by 0.04 eV, and 47 formation energies by 0.08 (root mean squares; 3 and 6% of that gap). From each method's conduction edge, 27 two-electron levels of added O, and of N, F or Cl in an O's place, lay on average 0.60 eV higher in r²SCAN than in the RPA with G₀W₀'s edge, and 0.42 higher in HSE06 (20 and 14% of G₀W₀'s gap). DD-PBE0's and HISS's differed from the RPA's by 2 and 4% of it (root mean squares).", "lab_check": "No energy or level of this defect in an amorphous film was compared with a measurement, so those and their trends with composition are unchecked. In crystals, the enthalpies of making Zn₃N₂, GaN and InN from their metals' oxides and N₂, with O₂ given off, were compared with measured ones, at 298 K and with r²SCAN's harmonic modes. HSE06's were 8% too low (0.39 eV for each N; a root mean square), which misses our bar of 0.2 eV, DD-PBE0's 8%, r²SCAN's 6% and HISS's 3%. HSE06's changes between metals were off by 22% of the measured changes, within our bar of 50%. In crystalline ZnO, the (0/−1) level's depth under the conduction edge was compared with a measured optical threshold. HSE06's was 45% too shallow (0.95 eV), which misses our bar of 0.3 eV, r²SCAN's 72%, DD-PBE0's 30% and HISS's 27%, though a threshold can overstate a level's depth. There HSE06 puts most of the neutral form's hole on N, as is observed. The level's change between oxides is unchecked. HSE06's gap of amorphous InGaZnO₄ is 21% under measured ones, and DD-PBE0's and HISS's are 8 to 9% over.", "cell": {"atoms": "In72 O108", "side_Å": 13.45, "film's_density_g/cm³": 6.77}, "site": "cell 6, site 162 (In4), an O that was chosen at random, apart from its cell's others", "that_O_in_the_perfect_film": {"its_metals_(and_how_many_O_each_has)": "In at 2.06 Å (5 O), In at 2.13 Å (6 O), In at 2.21 Å (5 O), In at 2.44 Å (6 O)", "Bader_charge_e": -1.27, "electron's_potential_energy_over_the_mean_at_O_eV": -0.27, "atoms_within_3.5_Å_of_it_xyz": "O 0.00 0.00 0.00; In 1.27 -0.73 -1.44; In -1.63 0.36 -1.33; In -1.08 -1.31 1.40; In 1.55 1.29 1.38; O 2.75 0.40 -0.26; O -2.45 -1.56 -0.34; O 0.86 -0.13 2.80; O -0.64 -0.85 -2.83; O 0.56 -2.56 1.57; O -2.33 2.05 -0.12; O -0.72 2.01 -2.40; O -2.10 0.20 2.43; O 0.00 2.31 2.27"}, "cell's_gap_eV": {"r²SCAN": 0.92, "HSE06": 1.88, "DD-PBE0": 2.5, "HISS": 2.83, "HSE06, relaxed": 1.95}, "calculated_static_permittivity_in_the_correction": 15.9, "charges": [{"charge": "+1", "starting_structures": "33", "it_is": "N bonded to an O", "bonds": ["O–N at 1.447 Å"], "its_anions": [{"atom": "O", "its_metals_(and_how_many_O_each_has)": "In at 2.07 Å (5 O)", "Bader_charge_e": -0.8}, {"atom": "N", "its_metals_(and_how_many_O_each_has)": "In at 2.11 Å (5 O), In at 2.13 Å (4 O), In at 2.20 Å (4 O)", "Bader_charge_e": -0.82}], "from_the_chosen_site_Å": 0.8, "film's_change": {"furthest_move": "O by 2.08 Å", "move_over_0.5_Å": "2 O", "bonds_broken": "4 In–O", "bonds_made": "1 In–O"}, "atoms_within_3.5_Å_xyz": "O 0.17 0.67 0.20; N -0.17 -0.67 -0.20; In -1.70 -0.41 -1.63; In 1.90 0.66 1.34; In 1.31 -1.44 -1.52; In -1.19 -2.08 1.15; O -2.43 1.41 -0.36; O 2.87 -0.37 -0.38; O 1.05 -0.59 2.78; O -2.01 -0.47 2.25; O -0.85 1.22 -2.76; O 2.32 2.55 0.32", "its_own_atoms'_wavenumbers_cm⁻¹": [861, 594, 570, 509, 289, 209], "highest_filled_Kohn–Sham_level,_where_it's_over_the_valence_edge_and_lies_at_the_defect,_from_the_conduction_edge_eV": {"r²SCAN": -0.24, "HSE06": -1.07, "DD-PBE0": -1.69, "HISS": -1.88, "HSE06, relaxed": -1.04}, "formation_energy_eV": {"r²SCAN": 5.05, "HSE06": 4.93, "DD-PBE0": 5.23, "HISS": 5.5, "HSE06, relaxed": 4.93}, "of_which_the_images'_correction_in_r²SCAN_eV": 0.07, "to_add_for_a_free_energy_eV": {"against": "1 bar of N₂ and 0.2 bar of O₂", "100 °C": -0.06}}, {"charge": "0", "starting_structures": "7, of which 2 shared their charge with a band, or had no bond to hold it", "its_anions": [{"atom": "N", "its_metals_(and_how_many_O_each_has)": "In at 2.11 Å (4 O), In at 2.24 Å (5 O), In at 2.27 Å (4 O), In at 2.38 Å (5 O)", "Bader_charge_e": -1.15, "spin": 0.69}], "atoms_with_at_least_0.1_of_the_hole's_spin": [{"atom": "N", "its_metals_(and_how_many_O_each_has)": "In at 2.11 Å (4 O), In at 2.24 Å (5 O), In at 2.27 Å (4 O), In at 2.38 Å (5 O)", "Bader_charge_e": -1.15, "spin": 0.69, "is_the_defect's_own_atom": true}], "from_the_chosen_site_Å": 0.11, "film's_change": {"furthest_move": "O by 0.46 Å"}, "atoms_within_3.5_Å_xyz": "N 0.00 0.00 0.00; In 1.26 -0.69 -1.54; In -1.68 0.30 -1.45; In -1.29 -1.37 1.26; In 1.54 1.28 1.28; O 2.78 0.42 -0.39; O 0.47 -2.45 1.46; O -2.55 -1.62 -0.48; O -2.36 1.99 -0.22; O -0.04 2.28 2.17; O 1.14 0.03 2.94; O -0.70 -0.87 -2.97; O -2.13 0.18 2.37; O -0.75 1.97 -2.48", "formation_energy_eV": {"r²SCAN": 4.84, "HSE06": 4.91, "DD-PBE0": 4.92, "HISS": 5.05, "HSE06, relaxed": 4.9}}, {"charge": "−1", "starting_structures": "25", "it_is": "a nitride ion", "its_anions": [{"atom": "N", "its_metals_(and_how_many_O_each_has)": "In at 2.07 Å (4 O), In at 2.13 Å (5 O), In at 2.17 Å (4 O), In at 2.27 Å (5 O)", "Bader_charge_e": -1.49}], "from_the_chosen_site_Å": 0.08, "film's_change": {"furthest_move": "O by 0.39 Å"}, "atoms_within_3.5_Å_xyz": "N 0.00 0.00 0.00; In 1.25 -0.75 -1.47; In -1.58 0.40 -1.37; In -1.17 -1.33 1.25; In 1.47 1.21 1.25; O 2.81 0.41 -0.38; O -2.55 -1.62 -0.44; O 0.42 -2.60 1.68; O -0.70 -0.84 -2.97; O 1.11 -0.01 2.96; O -2.35 2.12 -0.16; O -2.12 0.20 2.39; O 0.01 2.31 2.25; O -0.77 2.06 -2.49", "its_own_atoms'_wavenumbers_cm⁻¹": [621, 562, 432], "highest_filled_Kohn–Sham_level,_where_it's_over_the_valence_edge_and_lies_at_the_defect,_from_the_conduction_edge_eV": {"r²SCAN": -0.52, "HSE06": -1.32, "DD-PBE0": -1.94, "HISS": -2.1, "HSE06, relaxed": -1.41}, "formation_energy_eV": {"r²SCAN": 4.5, "HSE06": 4.25, "DD-PBE0": 3.99, "HISS": 4.03, "HSE06, relaxed": 4.23}, "of_which_the_images'_correction_in_r²SCAN_eV": 0.09, "to_add_for_a_free_energy_eV": {"against": "1 bar of N₂ and 0.2 bar of O₂", "100 °C": -0.05}}], "between_the_charges'_forms_in_r²SCAN_Å": {"+1 and 0": 0.8, "+1 and −1": 0.8, "0 and −1": 0.0}, "levels_from_the_conduction_edge_eV": {"(+1/−1)": {"r²SCAN": -0.27, "HSE06": -0.34, "DD-PBE0": -0.62, "HISS": -0.74, "HSE06, relaxed": -0.35}, "(+1/0)": {"r²SCAN": -0.21, "HSE06": -0.02, "DD-PBE0": -0.31, "HISS": -0.46, "HSE06, relaxed": -0.03}, "(0/−1)": {"r²SCAN": -0.34, "HSE06": -0.66, "DD-PBE0": -0.93, "HISS": -1.02, "HSE06, relaxed": -0.68}}, "those_levels_over_the_valence_edge_eV": {"(+1/−1)": {"r²SCAN": 0.64, "HSE06": 1.54, "DD-PBE0": 1.88, "HISS": 2.09, "HSE06, relaxed": 1.6}, "(+1/0)": {"r²SCAN": 0.71, "HSE06": 1.86, "DD-PBE0": 2.19, "HISS": 2.37, "HSE06, relaxed": 1.92}, "(0/−1)": {"r²SCAN": 0.58, "HSE06": 1.22, "DD-PBE0": 1.57, "HISS": 1.81, "HSE06, relaxed": 1.27}}, "correlation_energy_U,_the_second_electron's_level_less_the_first's_eV": {"r²SCAN": -0.13, "HSE06": -0.64, "DD-PBE0": -0.63, "HISS": -0.56, "HSE06, relaxed": -0.65}, "stablest_of_these_charges_at_the_conduction_edge,_before_any_hop": {"r²SCAN": "−1", "HSE06": "−1", "DD-PBE0": "−1", "HISS": "−1", "HSE06, relaxed": "−1"}, "those_methods_agree_on_it": true, "formation_energy_of_this_site's_bare_vacancy,_before_any_settling_elsewhere,_by_charge_eV": {"0": {"r²SCAN": 3.31, "HSE06": 3.09, "DD-PBE0": 3.1, "HISS": 3.59}}, "energy_of_filling_it_from_½N₂,_with_electrons_at_the_conduction_edge_eV": {"from charge 0 to −1": {"r²SCAN": 1.2, "HSE06": 1.16, "DD-PBE0": 0.88, "HISS": 0.44}}, "notes": ["At charge +1, in r²SCAN, the highest filled level lies over the conduction edge or within 0.3 eV of it, so in a larger cell the band may take its electrons."], "note_on_the_runs": "A run of rough relaxations has up to four, with the time of all and the steps of the longest.", "run_times": ["rough r²SCAN relaxations of a search, in our DFT code, 26 runs (180 atoms): 117 to 1,839 s each on 4 vCPUs (AMD EPYC, Intel Xeon).", "relaxations with a learned potential, and not DFT, 2 runs (180 atoms): 4 to 8 s each on one shared H100.", "r²SCAN relaxation and single point, in our DFT code, 4 runs (180 atoms): 309 to 530 s each on 8 vCPUs (AMD EPYC, Intel Xeon).", "single points in HSE06, DD-PBE0, HISS, with the search for lower states, in our DFT code, 3 runs (180 atoms): 56 to 131 s each on one H100.", "HSE06 relaxation and single point, in our DFT code, 3 runs (180 atoms): 23 to 62 s each on one H100.", "r²SCAN force constants by finite differences, in our DFT code, 3 runs (180 atoms): 352 to 1,518 s each on 8 vCPUs (AMD EPYC, Intel Xeon).", "the molecule N₂ in each method, with its modes, in our DFT code (2 atoms): 178 s on 8 vCPUs (Intel Xeon).", "the molecule O₂ in each method, in our DFT code (2 atoms): 53 s on one H200.", "rough r²SCAN relaxations of a search, in our DFT code (180 atoms): 38 s on 8 vCPUs (AMD EPYC).", "r²SCAN relaxation and single point, in our DFT code (180 atoms): 14 s on one H200.", "single points in HSE06, DD-PBE0, HISS, with the search for lower states, in our DFT code (180 atoms): 45 s on one H200.", "HSE06 relaxation and single point, in our DFT code (180 atoms): 21 s on one H200.", "single points in r²SCAN, HSE06, DD-PBE0, HISS, with the search for lower states, in our DFT code (180 atoms): 143 s on one H200.", "single points in HSE06, with the search for lower states, in our DFT code (180 atoms): 47 s on one H200."]}